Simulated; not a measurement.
{"formula": "Nb7V", "space_group": "I4/mmm", "property": "relaxed structure and formation energy", "method": {"name": "r²SCAN", "program": "dft", "known_error": "On magnetic metals in our tests, it missed measured formation enthalpies by 0.08 eV per atom and volumes by 2% on average. Its competing phases and elements may have used any of our builds. Put on one zero, their energies agreed within 0.13 meV per atom in nine of ten, but about one magnetic run in fifty ended in another state."}, "notes": ["A learned potential took the relaxation's first steps, and DFT finished it. No distortion of lower symmetry was looked for, except any that an order of spins or orbitals brings, so the crystal may be unstable against one.", "The hull is built from a list of measured and predicted phases of these elements, in the same method. Most of those were relaxed by a learned potential and then loosely by DFT, which in a few left the potential's cell as it was.", "In our tests the cohesive energies of 22 transition metals missed by 0.4 eV per atom on average, and a compound carries its elements' errors in proportion.", "The states at the Fermi level are averaged over about 0.1 eV.", "A label such as Nb1 counts that element's sites, in the structure's order.", "The formation energy is relative to bcc Nb and bcc V.", "Our list of phases has no other structure of this formula, so none was compared.", "r²SCAN can give a metal moments that are too large, or that the real one lacks, and can choose the wrong order."], "caution": "Some of these results are doubtful; see the notes after them.", "structure": {"cell": {"a": 4.638, "c": 13.101}, "sites": [["Nb", "2a", 0, 0, 0], ["Nb", "4e", 0, 0, 0.2502], ["Nb", "8g", 0, 0.5, 0.1233], ["V", "2b", 0, 0, 0.5]], "relaxed_in": "r²SCAN", "before_relaxation": {"source": "a calculated one from the Alexandria database", "space_group": "I4/mmm", "cell": {"a": 4.643, "c": 13.154}, "sites": [["Nb", "2a", 0, 0, 0], ["Nb", "4e", 0, 0, 0.2524], ["Nb", "8g", 0, 0.5, 0.1223], ["V", "2b", 0, 0, 0.5]]}}, "values": {"formation_energy_eV_per_atom": 0.019, "energy_above_hull_meV_per_atom": 31, "cohesive_energy_eV_per_atom": 6.19, "band_gap_eV": 0.0, "states_at_fermi_level_per_eV_per_atom": 1.25, "unenhanced_sommerfeld_coefficient_mJ_per_K2_per_mol_of_atoms": 2.95, "density_g_per_cm3": 8.26, "volume_Å3_per_atom": 17.61, "magnetic_order": "antiferromagnetic", "kind_of_order_is_decided_in_this_method": true, "net_moment_μB_per_formula_unit": 0.0, "dimensions_of_bonding": 3, "is_polar": false, "nearest_neighbours_Å": {"Nb–Nb": 2.83, "Nb–V": 2.83}, "neighbours": {"Nb1": "10 Nb (8 at 2.83 and 2 at 3.28 Å) and 4 V at 3.28 Å", "Nb2": "13 Nb (8 at 2.85 and 5 at 3.28 Å) and 1 V at 3.27 Å", "Nb3": "12 Nb (6 at 2.83 to 2.85 and 6 at 3.23 to 3.32 Å) and 2 V at 2.83 Å", "V": "14 Nb (8 at 2.83, 2 at 3.27 and 4 at 3.28 Å)"}, "lowest_mixture_of_other_formulas": [{"formula": "Nb", "share_of_atoms": 0.812}, {"formula": "NbV2", "space_group": "P6_3/mmc", "share_of_atoms": 0.188, "formation_energy_eV_per_atom": -0.063, "structure_is_by_analogy": true}], "energy_above_that_mixture_meV_per_atom": 31}, "notes_on_the_results": {"notes": ["The relaxed crystal is itself among the listed phases, one from Alexandria.", "In its magnetic order, a distortion strains the crystal by up to 0.3%, which is averaged out in the structure that is given."]}, "run_times": {"relaxation_and_ground_state": ["The learned potential PET-OMat, first guess at the structure, which DFT may not use (8 atoms): 11 s on 4 vCPUs (AMD EPYC).", "r²SCAN single point, 10 runs: from 5 s (8 atoms, 75 k-points, spin-polarised) to 1.9 min (8 atoms, 800 k-points, spin-polarised) on 4 vCPUs, summing to 4.3 min.", "r²SCAN single point (16 atoms, 392 k-points, spin-polarised): 55 s on 16 vCPUs (AMD EPYC).", "r²SCAN relaxation (8 atoms, 256 k-points, spin-polarised, 5 steps): 16 s on 4 vCPUs (Intel Xeon 6975P-C).", "r²SCAN relaxation (16 atoms, 144 k-points, spin-polarised, 5 steps): 37 s on 16 vCPUs (AMD EPYC).", "r²SCAN relaxation (16 atoms, 392 k-points, spin-polarised, 4 steps): 5 s on one H100 GPU.", "r²SCAN single point with band energies (16 atoms, 392 k-points, bands at 241 k-points, spin-polarised): 53 s on 16 vCPUs (AMD EPYC).", "Together these used 58 vCPU-minutes and 5 s of an H100."]}}